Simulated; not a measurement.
{"formula": "CaAu3Ge", "space_group": "P4/nmm", "property": "plasma frequency and Fermi velocity", "method": {"name": "r²SCAN", "program": "The DFT code and BoltzTraP2 26.3.1", "known_error": "In our tests on 28 metals, its plasma frequencies missed the measured ones by 13% in the median and were mostly too high, most of all in the magnets Fe and FeSn, at 1.7 and 2.6 times the measured."}, "notes": ["BoltzTraP2 interpolated the bands from 1632 irreducible k-points. The sums over the Fermi surface are at 300 K, without spin–orbit coupling. The plasma frequency is Drude's, unscreened. All electrons are taken to have one mean free path λ, which isn't calculated. Correlations that make electrons heavier are left out."], "caution": "The crystal's structure or ground state is in some doubt; see the notes after the results.", "values": {"plasma_frequency_eV": 4.87, "rms_fermi_velocity_1e5_m_per_s": 6.72, "resistivity_times_mean_free_path_1e-16_ohm_m2": 15.1, "lowest_plasma_frequency_eV": 4.7, "highest_plasma_frequency_eV": 5.18, "resistivity_times_mean_free_path_along_best_axis_1e-16_ohm_m2": 12.6, "resistivity_times_mean_free_path_along_worst_axis_1e-16_ohm_m2": 16.9}, "structure": {"origin_choice": 2, "cell": {"a": 6.056, "c": 5.715}, "sites": [["Ca", "2a", 0.75, 0.25, 0], ["Au", "2c", 0.25, 0.25, 0.1725], ["Au", "4e", 0, 0, 0.5], ["Ge", "2c", 0.25, 0.25, 0.7466]], "relaxed_in": "r²SCAN", "starting_structure": "a calculated one, made by putting other elements into a structure from the Materials Project or the Crystallography Open Database and relaxing it with the learned potential PET-OMat"}, "ground_state": {"method": "r²SCAN", "program": "dft", "energy_above_hull_meV_per_atom": 26, "magnetic_order": "none"}, "notes_on_the_results": {"notes": ["The plasma frequency is 4.70 eV in the ab plane and 5.18 along c, with a root mean square of 4.87. On their own k-mesh, these sums have 0.42 states per eV and atom at the Fermi level.", "The resistivity times λ is 16.9 × 10⁻¹⁶ Ω m² in the ab plane and 12.6 along c, with a harmonic mean of 15.1.", "The remaining notes are on the crystal's structure and ground state.", "Learned potentials relaxed some other structures of this formula and put them higher, and DFT didn't calculate them, so one may still be lower."]}, "run_times": {"this_property": ["r²SCAN single point with band energies (10 atoms, 250 k-points, bands at 48 k-points): 30 s on 4 vCPUs (AMD EPYC).", "r²SCAN single point with band energies, 9 runs (10 atoms, 250 k-points): from 9 s (bands at 252 k-points) to 28 s (bands at 816 k-points) on 16 vCPUs (AMD EPYC), summing to 2.8 min.", "BoltzTraP2, band interpolation and Boltzmann transport, 5 runs (10 atoms, 5 bands): from 6 s (48 irreducible k-points) to 23 s (1,632 irreducible k-points) on 4 vCPUs (AMD EPYC), summing to 54 s.", "Together these used 50 vCPU-minutes."]}}